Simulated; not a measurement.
{"formula": "CaC2O4·3H2O", "space_group": "P-1", "property": "electronic permittivity and Born charges", "method": {"name": "HSE06 perturbation theory, with the ions held, on the structure from r²SCAN+rVV10", "program": "dft", "known_error": "In our tests of HSE06 on 19 crystals without moments, the electronic permittivity was typically 2% from the measured one, and at worst 35% too low, but no tested crystal was molecular or hydrogen-bonded."}, "notes": ["The indices and the reflectance, at normal incidence, hold well below the gap and above the vibrations, and the polarisability is by Clausius and Mossotti's relation. A single permittivity is a mean over directions, and the single index and the reflectance follow from the mean electronic permittivity. The principal indices are listed lowest first, and the birefringence is their spread.", "Tensors have x along a and y in the plane of a and b, and a Born tensor is that of the atom at its site's listed position, with a row for each direction of the field. An element's sites are numbered in the structure's order.", "The structure's stability wasn't tested in HSE06.", "The remaining notes are on the crystal's structure and ground state.", "The gap in r²SCAN+rVV10 is typically 20 to 30% too narrow, by our tests."], "structure": {"cell": {"a": 6.073, "b": 6.986, "c": 8.359, "alpha": 76.38, "beta": 69.31, "gamma": 69.67}, "sites": [["Ca", "2i", 0.0933, 0.2697, 0.1911], ["H", "2i", 0.1575, 0.2114, 0.836], ["H", "2i", 0.2139, 0.0013, 0.5769], ["H", "2i", 0.2671, 0.9793, 0.9137], ["H", "2i", 0.2918, 0.8481, 0.3722], ["H", "2i", 0.3766, 0.8107, 0.6694], ["H", "2i", 0.4629, 0.8664, 0.1847], ["C", "2i", 0.062, 0.398, 0.5489], ["C", "2i", 0.4193, 0.5759, 0.9446], ["O", "2i", 0.0721, 0.409, 0.6935], ["O", "2i", 0.1416, 0.2403, 0.475], ["O", "2i", 0.2207, 0.1225, 0.9312], ["O", "2i", 0.2311, 0.537, 0.9496], ["O", "2i", 0.2483, 0.8508, 0.6129], ["O", "2i", 0.2897, 0.8969, 0.2534], ["O", "2i", 0.4925, 0.7278, 0.8575]], "relaxed_in": "r²SCAN+rVV10", "starting_structure": "a measured one from the Crystallography Open Database"}, "values": {"electronic_permittivity": 2.29, "refractive_index": 1.51, "principal_refractive_indices": [1.471, 1.521, 1.544], "birefringence": 0.073, "reflectance_below_the_gap": 0.042, "electronic_polarisability_Å3_per_formula_unit": 11.1, "electronic_permittivity_tensor": [[2.23, 0.03, 0.07], [0.03, 2.33, -0.06], [0.07, -0.06, 2.31]], "born_charges_e": [{"site": "Ca", "mean": 2.43, "tensor": [[2.5, 0.08, 0.03], [0.25, 2.28, 0.13], [-0.01, 0.16, 2.51]]}, {"site": "H1", "mean": 0.71, "tensor": [[0.54, -0.32, 0.28], [-0.23, 0.66, -0.43], [0.27, -0.56, 0.93]]}, {"site": "H2", "mean": 0.68, "tensor": [[0.28, -0.04, -0.03], [-0.09, 1.32, -0.42], [-0.02, -0.26, 0.46]]}, {"site": "H3", "mean": 0.54, "tensor": [[0.34, -0.02, -0.03], [-0.14, 0.96, 0.08], [-0.04, -0.03, 0.31]]}, {"site": "H4", "mean": 0.5, "tensor": [[0.35, 0.06, 0.03], [0.09, 0.35, -0.01], [0.08, 0.03, 0.8]]}, {"site": "H5", "mean": 0.54, "tensor": [[0.54, -0.16, 0.21], [-0.26, 0.35, -0.19], [0.29, -0.15, 0.73]]}, {"site": "H6", "mean": 0.54, "tensor": [[0.73, 0, -0.28], [-0.04, 0.39, 0.11], [-0.26, 0.05, 0.51]]}, {"site": "C1", "mean": 1.52, "tensor": [[0.65, 0.16, 0.61], [0.19, 1.82, 0.76], [0.69, 0.84, 2.09]]}, {"site": "C2", "mean": 1.56, "tensor": [[2.26, 0.69, -0.3], [0.72, 1.41, -0.72], [-0.45, -0.77, 1.01]]}, {"site": "O1", "mean": -1.4, "tensor": [[-0.84, 0.1, -0.61], [-0.11, -1.26, -0.33], [-0.7, -0.02, -2.11]]}, {"site": "O2", "mean": -1.41, "tensor": [[-0.68, -0.17, -0.21], [-0.02, -2.15, -0.19], [-0.23, -0.65, -1.39]]}, {"site": "O3", "mean": -1.22, "tensor": [[-1.11, 0.14, -0.03], [0.19, -1.26, 0.04], [0, 0.19, -1.28]]}, {"site": "O4", "mean": -1.37, "tensor": [[-2.26, -0.1, -0.14], [-0.44, -0.92, 0.23], [0.23, 0.3, -0.91]]}, {"site": "O5", "mean": -1.17, "tensor": [[-0.97, 0.09, 0], [0.1, -1.25, 0.36], [-0.15, 0.23, -1.29]]}, {"site": "O6", "mean": -1.0, "tensor": [[-0.88, 0.01, 0.17], [-0.04, -1.03, -0.03], [0.14, 0, -1.08]]}, {"site": "O7", "mean": -1.47, "tensor": [[-1.45, -0.52, 0.29], [-0.16, -1.66, 0.6], [0.17, 0.65, -1.29]]}]}, "ground_state": {"method": "r²SCAN+rVV10", "program": "dft", "energy_above_hull_meV_per_atom": 28, "magnetic_order": "none"}, "notes_on_the_results": {"notes": ["Light that passes straight through the layers has indices of 1.476 and 1.530, which differ by 0.054."]}, "run_times": {"this_property": ["HSE06 single point (32 atoms, 12 k-points): 19 s on 16 vCPUs (Intel Xeon).", "HSE06 DFPT permittivity and Born charges with their ground state (32 atoms, 12 k-points, further k-points of its own for the field's response): 1.8 min on 16 vCPUs (Intel Xeon).", "Together these used 33 vCPU-minutes."]}}